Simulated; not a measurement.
{"material": "amorphous SiO₂/largely crystalline HfO₂ with an oxide layer of 75% C and 25% Lu", "family": "dipole layers between amorphous silica and largely crystalline hafnia", "design": {"dopant": "Lu", "codopant": "C", "share": 75}, "added_cations_1e14_per_cm2": {"C": 5.44, "Lu": 1.81}, "method": "Learned potentials made this structure. NEP89 quenched the two films, and PET-MAD relaxed them, and then, with every mass set to 25 u, melted the middle of the stack at 5000 K, held it at 3200 K for 4.5 ps, cooled it to 1400 K in 9 ps and then to 100 K, and relaxed it. r²SCAN at 500 eV (PAW, Γ point, dipole correction) then relaxed it for up to 12 steps, towards 0.12 eV/Å. Atoms tagged 0 stayed where the potentials put them, and those tagged 2 moved as one body. The undoped stacks' and crystalline oxides' values were calculated beforehand in the DFT code, with the same PAW files. A threshold shift is the vacuum step of a blank, which is the same stack with a layer of HfO₂, less this stack's. In trials with C alone, no chain of bonds joined the silica to the hafnia in 12 of 16 cells. The shift of such a cell is that of two separate faces with the oxide between them, and not of a bonded gate stack. About half of the carbon was free CO₂.", "check_against_measurements": "This method missed its check: for six elements, differences between mean shifts were 0.32 V off, where 0.25 was allowed and predicting no change gives 0.44. That supports a large change's direction, and not its size. The other quantities are unchecked. No measured shift was compared for C. No measured shift was compared for Lu.", "limits": "There is no silicon channel, gate metal or fixed charge, and the layer was put at the interface by hand. The potentials have no explicit long-range electrostatics. PET-MAD's energies favour large dipoles more than r²SCAN's do, so it probably exaggerates differences between layers. The slab's free faces can set its gap. The melt's height is fixed by an assumed volume for each oxide, which the added thickness mostly repeats.", "note": "This is one small glass. Its step scatters from glass to glass by 0.6 to 1.2 V, depending on the layer, so only the mean of many is a prediction. A state's shares are as the DFT code divides it among the atoms, and another division would give other shares.", "zero_of_the_shifts": "The blank only adds HfO₂ to HfO₂, which should shift nothing, yet its vacuum step lies 0.26 ± 0.05 V from that of the stack with no layer, for an unknown cause. So the zero of these shifts is unsure by about that much, and those from the blank were mostly more negative than the measured ones.", "threshold_shift_of_all_cells_V": {"mean": -0.466, "standard_error": 0.112, "cells": 119, "mean_from_the_stack_with_no_layer": -0.196}, "r2SCAN": {"vacuum_step_hafnia_less_silica_eV": -0.674, "slab_gap_eV": 4.037, "highest_filled_state_shares": {"O": 0.95, "Si": 0.0, "Hf": 0.04, "Lu": 0.0, "C": 0.0}, "lowest_empty_state_shares": {"O": 0.43, "Si": 0.0, "Hf": 0.54, "Lu": 0.02, "C": 0.0}, "threshold_shift_V": -0.953, "largest_force_left_eV_per_angstrom": 1.426, "dopants": {"C": {"effective_coordination_number": 2.59, "oxygen_bond_angstrom": 1.237, "share_of_its_oxygens_on_Si": 0.12, "share_of_its_oxygens_on_Hf": 0.62}, "Lu": {"effective_coordination_number": 5.24, "oxygen_bond_angstrom": 2.208, "share_of_its_oxygens_on_Si": 0.08, "share_of_its_oxygens_on_Hf": 0.83}}, "Si_O_Si_bridges": 44, "oxygens_on_one_Si": 8, "O_O_bonds": 0}, "structure_from_the_learned_potentials": {"cell_angstrom": [10.5, 10.5, 30.0], "elements": "O O O Si O Si Si Si O O O O O O Si O Si Si O O O O O O Si O Si O O Si Si Si O Si O O O Si Si O O O O O O O O Si O O O Si O Si O O O O O O Si O Si O Si O Si O Si O Si O O O O O O O Hf O O O O O O Hf Hf Hf O Hf O Hf O O Hf O O O O O O O O O O Hf O O Hf O O O O Hf O Hf Hf O O O O Hf O Hf O O Hf O O O Hf Hf O O Hf Hf Hf Hf O Hf Hf O O Hf O O Lu O O C O O C O C Lu O O C O O C O O O C O", "tags": "10100011111111100111100011000101010111110011101110101110000000100111000011211211212212221111122212121121122211221111222221211221111121222221222111111111111111111111111", "positions_angstrom": [[4.649, 9.343, 12.253], [4.009, 0.845, 5.794], [5.51, 6.418, 19.192], [4.506, 9.771, 5.908], [3.148, 3.468, 6.261], [2.521, 4.906, 6.857], [3.624, 4.921, 9.815], [9.047, 2.097, 9.84], [3.047, 0.058, 13.893], [9.713, 5.438, 10.628], [0.56, 10.103, 12.292], [9.342, 7.421, 12.185], [2.104, 4.694, 10.432], [6.786, 7.488, 11.315], [2.814, 1.317, 14.861], [4.399, 2.02, 8.153], [7.486, 9.611, 6.1], [3.935, 2.139, 9.7], [2.232, 0.82, 16.294], [2.337, 2.201, 9.878], [8.036, 9.536, 12.459], [7.993, 0.663, 5.959], [10.472, 0.589, 6.343], [8.596, 8.468, 5.686], [5.328, 10.428, 11.247], [7.169, 5.562, 9.678], [9.773, 7.464, 6.241], [3.448, 8.718, 5.197], [9.188, 4.302, 8.371], [3.802, 9.123, 13.625], [3.411, 1.947, 6.856], [8.523, 4.718, 9.781], [0.634, 7.739, 5.352], [1.418, 3.229, 10.667], [2.069, 1.305, 7.514], [2.657, 7.971, 13.472], [1.102, 6.188, 12.438], [8.198, 8.3, 11.452], [0.009, 6.659, 11.354], [8.811, 0.954, 10.953], [2.666, 6.396, 6.149], [0.243, 10.16, 8.739], [8.776, 8.708, 9.966], [4.494, 3.584, 10.145], [10.203, 3.234, 13.571], [9.349, 5.873, 6.169], [5.929, 9.754, 9.896], [1.914, 6.538, 13.806], [0.612, 7.718, 10.234], [8.902, 1.745, 8.237], [4.223, 0.93, 10.686], [9.834, 4.478, 6.882], [4.564, 6.022, 10.566], [7.95, 0.66, 12.329], [10.481, 2.8, 10.167], [1.863, 9.152, 7.037], [10.144, 7.732, 7.818], [6.03, 9.548, 5.327], [9.42, 3.087, 6.077], [0.948, 4.583, 7.031], [9.185, 1.55, 6.637], [3.348, 5.159, 8.214], [6.043, 6.605, 10.168], [7.209, 9.273, 7.663], [2.166, 7.961, 5.923], [6.377, 0.895, 12.004], [10.215, 8.629, 9.186], [8.019, 3.272, 10.306], [1.078, 0.036, 7.399], [4.611, 9.432, 7.506], [5.838, 8.989, 8.461], [5.655, 7.423, 8.849], [2.252, 3.945, 16.739], [0.736, 6.219, 18.542], [1.766, 4.365, 24.75], [6.36, 6.89, 16.337], [0.449, 7.868, 21.129], [4.205, 0.856, 24.8], [1.373, 9.602, 20.555], [0.771, 9.627, 18.747], [1.801, 2.618, 22.794], [7.897, 5.369, 15.734], [1.765, 0.865, 24.747], [7.018, 7.859, 24.751], [3.973, 2.406, 14.943], [5.643, 4.359, 23.277], [0.395, 4.362, 23.275], [8.311, 6.108, 24.375], [5.952, 0.462, 20.39], [9.227, 2.972, 20.613], [8.327, 7.171, 19.021], [4.595, 8.186, 19.92], [10.104, 3.627, 16.395], [4.208, 4.358, 24.801], [5.642, 0.857, 23.278], [9.456, 0.861, 24.803], [7.717, 9.863, 19.554], [1.803, 9.61, 22.793], [2.455, 8.013, 16.772], [9.459, 4.36, 24.8], [10.066, 1.07, 16.402], [2.333, 1.595, 18.759], [9.774, 2.613, 22.985], [4.036, 2.449, 20.262], [8.301, 4.602, 20.253], [8.309, 9.608, 24.376], [9.779, 9.613, 22.987], [4.526, 2.608, 22.987], [1.713, 6.034, 16.858], [0.412, 4.21, 21.196], [7.053, 6.11, 22.792], [9.777, 6.11, 22.981], [0.113, 2.768, 19.159], [0.921, 2.432, 17.295], [9.246, 8.314, 17.233], [8.965, 2.393, 15.409], [8.308, 2.61, 24.378], [4.528, 9.607, 22.985], [7.054, 9.604, 22.794], [7.018, 4.362, 24.748], [1.767, 7.859, 24.744], [4.541, 7.826, 16.644], [1.804, 6.107, 22.788], [4.247, 0.851, 19.146], [2.561, 4.539, 19.906], [4.528, 6.108, 22.985], [0.392, 0.863, 23.277], [0.701, 0.963, 21.133], [3.807, 5.879, 17.016], [5.37, 3.52, 17.342], [4.032, 4.324, 15.568], [1.929, 2.679, 20.492], [9.459, 7.858, 24.797], [2.91, 7.277, 20.214], [0.395, 7.859, 23.272], [5.646, 7.857, 23.278], [3.059, 6.107, 24.373], [3.058, 2.609, 24.376], [4.208, 7.857, 24.801], [1.313, 6.107, 20.44], [3.059, 9.606, 24.375], [7.051, 2.608, 22.795], [7.015, 0.858, 24.748], [6.911, 6.014, 20.673], [5.668, 4.582, 21.081], [1.403, 2.096, 14.337], [0.948, 9.598, 16.749], [3.375, 9.926, 20.285], [4.785, 9.123, 18.143], [7.238, 0.369, 20.032], [2.996, 5.39, 14.242], [1.56, 2.965, 12.314], [8.774, 7.76, 18.132], [7.141, 2.459, 16.438], [6.755, 5.788, 15.724], [4.533, 4.468, 19.272], [5.997, 7.822, 21.228], [8.407, 1.359, 13.698], [0.837, 2.801, 13.388], [0.926, 6.599, 15.102], [4.68, 8.767, 14.921], [6.082, 2.431, 17.14], [0.155, 9.412, 14.464], [7.954, 1.482, 20.228], [5.776, 5.142, 15.078], [0.358, 9.748, 13.367], [5.664, 1.349, 17.662]]}, "structure_after_r2SCAN": {"cell_angstrom": [10.5, 10.5, 30.0], "elements": "O O O Si O Si Si Si O O O O O O Si O Si Si O O O O O O Si O Si O O Si Si Si O Si O O O Si Si O O O O O O O O Si O O O Si O Si O O O O O O Si O Si O Si O Si O Si O Si O O O O O O O Hf O O O O O O Hf Hf Hf O Hf O Hf O O Hf O O O O O O O O O O Hf O O Hf O O O O Hf O Hf Hf O O O O Hf O Hf O O Hf O O O Hf Hf O O Hf Hf Hf Hf O Hf Hf O O Hf O O Lu O O C O O C O C Lu O O C O O C O O O C O", "tags": "10100011111111100111100011000101010111110011101110101110000000100111000011211211212212221111122212121121122211221111222221211221111121222221222111111111111111111111111", "positions_angstrom": [[4.626, 9.212, 11.954], [4.009, 0.845, 5.794], [5.965, 6.676, 18.285], [4.506, 9.771, 5.908], [3.148, 3.468, 6.261], [2.521, 4.906, 6.857], [3.596, 4.941, 9.816], [9.018, 2.105, 9.823], [3.058, -0.401, 13.801], [9.55, 5.497, 10.594], [0.536, 10.148, 12.092], [9.331, 7.498, 12.192], [2.056, 4.731, 10.372], [6.798, 7.464, 11.288], [2.788, 0.951, 14.616], [4.399, 2.02, 8.153], [7.486, 9.611, 6.1], [3.898, 2.163, 9.673], [2.123, 0.501, 16.009], [2.298, 2.276, 9.695], [7.966, 9.597, 12.43], [7.993, 0.663, 5.959], [10.472, 0.589, 6.343], [8.596, 8.468, 5.686], [5.273, 10.442, 11.14], [7.044, 5.497, 9.611], [9.773, 7.464, 6.241], [3.448, 8.718, 5.197], [9.188, 4.302, 8.371], [3.892, 8.77, 13.324], [3.411, 1.947, 6.856], [8.431, 4.716, 9.737], [0.634, 7.739, 5.352], [1.411, 3.25, 10.569], [2.069, 1.305, 7.514], [2.731, 7.672, 13.084], [0.928, 6.003, 12.365], [8.168, 8.345, 11.445], [-0.091, 6.658, 11.32], [8.722, 0.914, 10.848], [2.666, 6.396, 6.149], [0.243, 10.16, 8.739], [8.757, 8.718, 9.952], [4.445, 3.596, 10.176], [10.416, 3.242, 13.345], [9.349, 5.873, 6.169], [5.968, 9.841, 9.817], [1.96, 6.32, 13.58], [0.582, 7.699, 10.224], [8.902, 1.745, 8.237], [4.116, 0.92, 10.633], [9.834, 4.478, 6.882], [4.516, 6.05, 10.574], [7.863, 0.726, 12.241], [10.44, 2.814, 10.198], [1.863, 9.152, 7.037], [10.144, 7.732, 7.818], [6.03, 9.548, 5.327], [9.42, 3.087, 6.077], [0.948, 4.583, 7.031], [9.185, 1.55, 6.637], [3.348, 5.159, 8.214], [6.008, 6.595, 10.166], [7.209, 9.273, 7.663], [2.166, 7.961, 5.923], [6.269, 0.903, 11.954], [10.198, 8.633, 9.186], [7.974, 3.264, 10.277], [1.078, 0.036, 7.399], [4.611, 9.432, 7.506], [5.838, 8.989, 8.461], [5.655, 7.423, 8.849], [2.42, 3.644, 16.236], [0.829, 6.774, 17.992], [2.12, 4.879, 24.064], [6.765, 6.335, 15.505], [0.99, 8.389, 20.446], [4.559, 1.37, 24.114], [1.607, 10.23, 19.83], [0.908, 9.782, 18.114], [2.155, 3.132, 22.108], [8.084, 4.76, 14.825], [2.119, 1.379, 24.061], [7.372, 8.374, 24.065], [3.976, 2.003, 14.585], [5.996, 4.873, 22.591], [0.748, 4.876, 22.589], [8.665, 6.622, 23.689], [6.056, 1.09, 19.89], [9.374, 3.389, 20.124], [8.702, 7.774, 18.682], [4.876, 8.484, 19.13], [10.399, 3.897, 16.011], [4.562, 4.872, 24.115], [5.996, 1.371, 22.592], [9.809, 1.375, 24.117], [7.718, 10.352, 18.98], [2.157, 10.124, 22.107], [2.95, 7.627, 16.517], [9.812, 4.874, 24.114], [9.793, 1.416, 16.035], [2.35, 1.656, 18.401], [10.128, 3.127, 22.299], [4.043, 2.975, 19.719], [8.593, 5.052, 19.631], [8.663, 10.122, 23.69], [10.133, 10.127, 22.301], [4.88, 3.122, 22.301], [1.938, 5.699, 16.676], [0.707, 4.724, 20.53], [7.406, 6.625, 22.105], [10.131, 6.624, 22.295], [0.169, 3.067, 18.651], [0.805, 2.305, 16.86], [9.41, 8.517, 16.587], [8.943, 2.894, 14.985], [8.662, 3.124, 23.692], [4.881, 10.121, 22.299], [7.408, 10.118, 22.108], [7.371, 4.876, 24.061], [2.121, 8.373, 24.058], [5.008, 7.417, 16.203], [2.157, 6.621, 22.102], [4.378, 1.373, 18.607], [2.459, 4.844, 18.663], [4.882, 6.622, 22.298], [0.745, 1.378, 22.591], [0.825, 1.479, 20.528], [4.129, 5.513, 16.5], [5.221, 3.199, 17.164], [4.025, 3.953, 15.085], [2.022, 3.151, 19.837], [9.813, 8.372, 24.111], [3.521, 7.085, 19.475], [0.748, 8.373, 22.586], [6.0, 8.371, 22.592], [3.412, 6.621, 23.687], [3.411, 3.124, 23.69], [4.561, 8.371, 24.115], [1.595, 6.54, 19.808], [3.413, 10.12, 23.689], [7.405, 3.122, 22.108], [7.368, 1.373, 24.061], [7.186, 6.417, 19.96], [5.898, 5.05, 20.427], [1.391, 1.707, 13.998], [1.36, 8.924, 16.328], [3.643, 10.13, 19.449], [5.237, 9.007, 17.289], [7.336, 0.888, 19.478], [3.001, 5.086, 13.823], [1.722, 2.829, 12.137], [9.082, 8.143, 17.646], [7.151, 2.604, 16.143], [6.919, 5.212, 14.954], [4.639, 4.883, 18.66], [6.258, 8.224, 20.47], [8.341, 1.613, 13.461], [0.97, 2.619, 13.165], [1.171, 6.575, 14.994], [4.926, 8.233, 14.405], [6.135, 2.277, 16.767], [0.194, 9.374, 14.253], [8.102, 1.957, 19.649], [5.92, 4.511, 14.559], [0.37, 9.762, 13.165], [5.824, 1.095, 17.097]]}, "run_times": ["melt and quench of 2 cells with the learned potential PET-MAD, 64 runs (167 atoms): 2,391 to 5,762 s each on 4 vCPUs (AMD EPYC, Intel Xeon).", "r²SCAN relaxation, 122 runs (167 atoms): 195 to 1,183 s each on 16 vCPUs (AMD EPYC, Intel Xeon).", "HSE06 single point, 4 runs (167 atoms): 502 to 599 s each on 16 vCPUs (AMD EPYC).", "r²SCAN relaxation (167 atoms): 534 s on 16 vCPUs (AMD EPYC)."]}